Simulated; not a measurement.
{"formula": "CuNi2SbO6", "space_group": "R3", "property": "band gap", "method": {"name": "HSE06, without phonons or spin–orbit coupling, but for the values that name the coupling", "program": "dft", "known_error": "In our tests on 44 magnetic insulators of 3d metals, HSE06 missed the measured gap, mostly an edge of absorption, by 0.7 eV on average, and was usually too wide."}, "notes": ["Whether the gap is direct is judged in the zone of the magnetic cell, which is twice as large as the crystal's primitive cell and folds its bands.", "That is with the moments along c, and is only an estimate, since a magnet's band edges may be other states in the two methods.", "The remaining notes are on the crystal's structure and ground state.", "r²SCAN binds monovalent Cu in oxides too weakly against divalent Cu and the metal, by about 0.1 eV for each Cu atom in our test against measurement. So it makes Cu₂O unstable against CuO and Cu, though the real one is stable.", "r²SCAN+U can choose the wrong magnetic order, or give one to a crystal that really has none."], "structure": {"cell": {"a": 5.094, "c": 13.727}, "sites": [["Cu", "3a", 0, 0, 0], ["Ni", "3a", 0, 0, 0.2012], ["Ni", "3a", 0, 0, 0.705], ["Sb", "3a", 0, 0, 0.5021], ["O", "9b", 0.0092, 0.7012, 0.5994], ["O", "9b", 0.0135, 0.311, 0.101]], "relaxed_in": "r²SCAN+U (U = 2.4 eV on Ni)", "starting_structure": "a calculated one from the Alexandria database"}, "values": {"band_gap_eV": 1.61, "gap_type": "indirect, but nearly direct", "least_direct_gap_eV": 1.64, "band_gap_with_spin_orbit_eV": 1.59, "sizes_of_the_largest_moments_within_atomic_spheres_μB": {"Ni": 1.7, "Cu": 1.06, "O": 0.18}}, "ground_state": {"method": "r²SCAN+U", "program": "dft", "energy_above_hull_meV_per_atom": 52, "band_gap_eV": 0.67, "band_gap_with_spin_orbit_eV": 0.66, "magnetic_order": "antiferromagnetic"}, "notes_on_the_results": {"notes": ["The gap with spin–orbit coupling is HSE06's, less the 0.02 eV that the coupling takes from the gap in r²SCAN+U on this structure.", "The remaining notes are on the crystal's structure and ground state.", "The crystal's relaxation began in space group P1 with 10 atoms in the primitive cell, and ended within 0.03 Å of the higher symmetry of space group R3."]}, "run_times": {"this_property": ["HSE06 single point with band energies (20 atoms, 32 k-points, bands at 4 k-points, spin-polarised): 87 s on 16 vCPUs (AMD EPYC)."]}}